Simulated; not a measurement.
{"title": "NF₂• taking H from (*Ge)₂(*GeH)GeH, on Ge(100)-(2×1), with one H on each dimer atom", "sort": "abstraction by a radical", "process": "chemical etching, by neutral molecules or atoms in a vacuum, with no ions, light or solvent", "equation": "(*Ge)₂(*GeH)GeH + NF₂(g) → (*Ge)₂(*GeH)Ge• + NHF₂(g)", "notation": "A star marks an atom that is bound to the rest of the solid, a dot a dangling bond, and (g) one molecule or atom in the gas.", "surface": "Ge(100)-(2×1), with one H on each dimer atom.", "molecules": ["NF₂, nitrogen difluoride"], "series": [{"series": "A radical takes an atom from the surface (the surface: Ge(100)-(2×1), with one H on each dimer atom; the site: 1; the bond: to H; the atom's end groups: H; the atom's bonds to the solid: 3)", "what_changes": "the etchant", "here": "NF₂"}, {"series": "A radical takes an atom from the surface (the etchant: NF₂; the atom's end groups: H; the atom's bonds to the solid: 3; the kind of bond: an end group's)", "what_changes": "the surface and its site", "here": "Ge(100)-(2×1), with one H on each dimer atom; site 1; (*Ge)₂(*GeH)GeH; bond to H"}], "method": {"slab": "The slab was cut from the bulk crystal, with 7 atomic layers and an H-capped back. The lowest 2 layers and their H are held. For this record DFT relaxed all but the 32 held atoms of the slab's 80 (Ge₅₆H₂₄), in a periodic cell of 11.31 by 11.31 Å at 90° (1.28 nm²) that is 27.5 Å high. The cell's sides and the held atoms' places were set beforehand, with our DFT code, another plane-wave PAW code.", "dft": "Plane-wave PAW DFT in VASP 6.6.1, with a cutoff of 500 eV, a 2×2 mesh of k-points shifted from Γ by 0.5 and 0.5 of a step, Gaussian smearing of 0.01 eV and a dipole correction. Each gas is one molecule in a box, at the same cutoff. The PAW datasets are VASP's F_GW_new, Ge_GW, Ge_d, H_GW and N_GW_new, whose projectors are applied in real space on slabs. Of an element's two, the one with the d shell as valence is for its atoms in the bonds that the search named, those that leave, those bound to N, O or F before the step, and a gas's. Structures were converged on r²SCAN+rVV10's own forces, to 0.045 eV/Å unless a doubt says otherwise, by our optimiser, in which a learned potential only chooses the next point. Each energy is then a single point from a fresh start, with its total moment held at a whole number. Where a closed shell on a slab had orbitals that polarise easily, or a narrow gap, a start with opposed moments was tried too, and a triplet if that won, if the gap was narrow or, in r²SCAN+rVV10, if one atom had filled and empty levels close together. A molecule with a small gap was tried at other total moments. Other methods began from r²SCAN+rVV10's moments, and on a slab kept an open shell's total. The lowest state is given, and that search can miss a lower one. The values in HSE06-D3(BJ), rev-vdW-DF2 and RPBE are such single points on r²SCAN+rVV10's structures, and not those methods' own minima or saddles. RPBE has no dispersion term, so can put a state that dispersion binds, as it does a large adsorbed molecule, far too high. Short launches in RPBE start each run, seed its spins, and print the charges of r²SCAN+rVV10's orbitals, which they then hold still. Their energies and forces, of which VASP can warn, aren't used. HSE06's exact exchange is on VASP's coarser grid (PRECFOCK = Fast), which by an estimate puts about 1% of such cases off by 0.02 to 0.05 eV, or over 10% of a small value.", "search": "Paths were searched with the potential PET-MAD (PET-MAD-S 1.6, learned from r²SCAN without spin), with D3(BJ) added. From 1 choice of reacting atoms it relaxed 80 poses with the bonds half made, tried to climb from 16 of them to saddles, and drove the bonds from 10 other starts, and found 10 paths, repeats included. 2 of the lowest paths were then tried in DFT. The record gives one that runs downhill from the gas if there is one, and otherwise the lowest, preferring those without side reactions. Each saddle has a negative curvature in DFT, and was followed down on both sides. A lower path, or another reaction altogether, may exist. Any barrier between the gas and the path's start wasn't searched for in DFT. Beside those counts, a second search from 38 new starts, with another learned potential, offered DFT one further path. The lowest product was also sought by a second search, from new starts.", "clusters": "A value “on a cluster” is the slab's in HSE06-D3(BJ), plus the named method's less HSE06-D3(BJ)'s on H10F2Ge4N, which is cut from each structure around the reacting atoms, with H on its 8 cut bonds. A gas is its own cluster. Those runs are PySCF's, all-electron and scalar-relativistic (X2C), with density fitting and no counterpoise correction. The functionals are in x2c-TZVPPall with added diffuse functions, and the VV10 and rVV10 terms are evaluated on densities that were converged without them. Whatever the cluster leaves out, such as most of a molecule's binding by dispersion, stays the hybrid's. As a test of the cut, the change from r²SCAN+rVV10 to HSE06-D3(BJ) in the barrier differs by 0.01 eV between cluster and slab, or 2% of that value. In six steps of deposition, ωB97M-V's values on a cluster lay a mean 0.07 eV (6%) from its values on the whole slab in our DFT code, mostly binding more, and 0.19 eV (25%) for one adsorption.", "zero_point_terms": "They are harmonic, from the vibrations of 9 atoms at and around the reacting bonds, with all the others held. DFT's are from central differences of 0.03 Å, which soften the turning of an X–H, so that a free H₂'s or HF's reads up to about 200i cm⁻¹. "}, "known_errors": ["For five abstractions of H from silanes and germane by H or Br atoms in the gas, whose measured activation energies are 0.03 to 0.22 eV, r²SCAN+rVV10 and HSE06-D3(BJ) gave no barrier, and CCSD(T) on r²SCAN+rVV10's paths was 67% too low, so all missed our mark. These checks, and any counts of repeated searches, are from calculations in our DFT code, another code. The quickest 26 of 28 steps that were searched afresh in both codes had the same sort of outcome, though in one a search found only a part of the path. Their r²SCAN+rVV10 barriers and other energies differed by a mean 0.018 eV (under 2%), and by at most 0.05 eV but for two reaction energies (0.13 and 0.28 eV), whose searches probably found different products. The other 2 weren't compared.", "In a random 44 steps with a whole barrier, a harder search from another seed moved that by a mean 0.04 eV (3%), and lowered no highest saddle by over 0.05 eV, but in two it found only a barrier 0.3 or 0.5 eV (5 or 48%) higher. Of eight with a partial or stray path, it lowered one by 1.05 eV (75% of those barriers' mean). Of 11 with no barrier, it gave a saddle in one. ", "Energies are electronic ones, extrapolated to no smearing, with no zero-point, thermal or entropy terms and no spin–orbit coupling. They hold for this slab and coverage, and the slab's size wasn't varied for this case."], "doubts": ["Semilocal DFT spreads an unpaired electron too widely, which usually lowers a radical's barriers, and can remove them."], "reacting_bonds": {"mechanism_searched": "The radical takes H from Ge, and leaves with it.", "site_and_mechanism": "directly", "bonds_to_form": ["N81–H73"], "bonds_to_break": ["Ge49–H73"]}, "outcome": "One saddle was found on the path.", "values": [{"quantity": "barrier", "definition": "The energy of the saddle less that of intermediate 1.", "eV": {"r²SCAN+rVV10": 0.27, "HSE06-D3(BJ)": 0.37, "rev-vdW-DF2": 0.11, "RPBE": 0.16, "ωB97M-V on a cluster": 0.52}, "agreement": "The slab's 3 methods with dispersion span 0.26 eV, or 96% of r²SCAN+rVV10's value.", "zero_point_term_to_add_eV": {"r²SCAN+rVV10": -0.05}}, {"quantity": "saddle's energy from the gas", "definition": "The energy of the saddle less that of the reactants apart. It's negative where the saddle lies below the gas's level.", "eV": {"r²SCAN+rVV10": 0.11, "HSE06-D3(BJ)": 0.25, "rev-vdW-DF2": -0.02, "RPBE": 0.3, "ωB97M-V on a cluster": 0.4}, "agreement": "The slab's 3 methods with dispersion lie on both sides of zero, and span 0.27 eV, or 245% of r²SCAN+rVV10's value. RPBE, without dispersion, has the same sign as r²SCAN+rVV10.", "zero_point_term_to_add_eV": {"r²SCAN+rVV10": -0.03}}, {"quantity": "reverse barrier", "definition": "The energy of the saddle less that of the path's end.", "eV": {"r²SCAN+rVV10": 0.47, "HSE06-D3(BJ)": 0.64, "rev-vdW-DF2": 0.48, "RPBE": 0.42, "ωB97M-V on a cluster": 0.82}, "agreement": "The slab's 3 methods with dispersion span 0.17 eV, or 36% of r²SCAN+rVV10's value.", "zero_point_term_to_add_eV": {"r²SCAN+rVV10": -0.2}}, {"quantity": "largest rise", "definition": "Each method's own largest rise from one state to a later one, between the reactants and the products, among the states that it calculated. In r²SCAN+rVV10 it's from the path's end to the products apart.", "eV": {"r²SCAN+rVV10": 0.28, "HSE06-D3(BJ)": 0.37, "rev-vdW-DF2": 0.24, "RPBE": 0.3, "ωB97M-V on a cluster": 0.52}, "agreement": "The slab's 3 methods with dispersion span 0.13 eV, or 46% of r²SCAN+rVV10's value.", "zero_point_term_to_add_eV": {"r²SCAN+rVV10": 0.0}}, {"quantity": "adsorption energy", "definition": "The energy of intermediate 1 less that of the reactants apart. It's negative where the gas binds, before it reacts. Only places near the reacting sites were searched.", "eV": {"r²SCAN+rVV10": -0.16, "HSE06-D3(BJ)": -0.12, "rev-vdW-DF2": -0.13, "RPBE": 0.14, "ωB97M-V on a cluster": -0.12}, "agreement": "The slab's 3 methods with dispersion agree on the sign, and span 0.04 eV, or 25% of r²SCAN+rVV10's value. RPBE, without dispersion, has the opposite sign to r²SCAN+rVV10.", "zero_point_term_to_add_eV": {"r²SCAN+rVV10": 0.01}}, {"quantity": "reaction energy", "definition": "The energy of the products apart less that of the reactants apart. It's negative where the step releases energy. The surface after was relaxed from this path's end, and may not be in its lowest form.", "eV": {"r²SCAN+rVV10": -0.08, "HSE06-D3(BJ)": -0.17, "rev-vdW-DF2": -0.26, "RPBE": -0.23, "ωB97M-V on a cluster": -0.23}, "agreement": "The slab's 3 methods with dispersion agree on the sign, and span 0.18 eV. RPBE, without dispersion, has the same sign as r²SCAN+rVV10.", "zero_point_term_to_add_eV": {"r²SCAN+rVV10": 0.16}}, {"quantity": "reaction energy before anything leaves", "definition": "The energy of the path's end less that of the reactants apart.", "eV": {"r²SCAN+rVV10": -0.36, "HSE06-D3(BJ)": -0.4, "rev-vdW-DF2": -0.5, "RPBE": -0.12, "ωB97M-V on a cluster": -0.43}, "agreement": "The slab's 3 methods with dispersion agree on the sign, and span 0.14 eV, or 39% of r²SCAN+rVV10's value. RPBE, without dispersion, has the same sign as r²SCAN+rVV10.", "zero_point_term_to_add_eV": {"r²SCAN+rVV10": 0.16}}, {"quantity": "desorption energy of what leaves", "definition": "The energy of the products apart less that of the path's end. It includes the surface's relaxation afterwards, and no barrier to it was searched for.", "eV": {"r²SCAN+rVV10": 0.28, "HSE06-D3(BJ)": 0.23, "rev-vdW-DF2": 0.24, "RPBE": -0.11, "ωB97M-V on a cluster": 0.2}, "agreement": "The slab's 3 methods with dispersion agree on the sign, and span 0.05 eV, or 18% of r²SCAN+rVV10's value. RPBE, without dispersion, has the opposite sign to r²SCAN+rVV10.", "zero_point_term_to_add_eV": {"r²SCAN+rVV10": 0.0}}], "rate_constants": {"about": "log₁₀ of rates in s⁻¹ over one saddle at one site, by harmonic transition-state theory. Each takes its method's energies, and r²SCAN+rVV10's quantum vibrations of the atoms that the zero-point terms cover, with those under 50 cm⁻¹ raised to that. The spread is that of the methods with dispersion. It isn't the whole error, since tunnelling, other paths, anharmonic motion and the other atoms' entropy are left out. None is given where a barrier is too low for the theory, or from a molecule that the method binds by under 3kT. They haven't been checked against measurements, and aren't rates of growth or etching.", "tables": [{"of": "From the gas over the saddle. It's for a free site and an ideal gas at 1 Torr, and holds while adsorbed molecules mostly desorb again. None is given where they would mostly fill the site.", "rates": [{"celsius": 25, "log10_per_second": {"r²SCAN+rVV10": 0.4, "HSE06-D3(BJ)": -1.9, "rev-vdW-DF2": 2.6, "RPBE": -2.7, "ωB97M-V on a cluster": -4.4}, "spread_in_decades": 7.0}, {"celsius": 250, "log10_per_second": {"r²SCAN+rVV10": 1.4, "HSE06-D3(BJ)": 0.0, "rev-vdW-DF2": 2.6, "RPBE": -0.5, "ωB97M-V on a cluster": -1.4}, "spread_in_decades": 4.0}, {"celsius": 600, "log10_per_second": {"r²SCAN+rVV10": 2.1, "HSE06-D3(BJ)": 1.3, "rev-vdW-DF2": 2.8, "RPBE": 1.0, "ωB97M-V on a cluster": 0.4}, "spread_in_decades": 2.4}]}, {"of": "From intermediate 1 over the saddle. The molecule can desorb instead, so this doesn't rank gases by how readily they react.", "rates": [{"celsius": 25, "log10_per_second": {"r²SCAN+rVV10": 8.0, "HSE06-D3(BJ)": 6.4, "rev-vdW-DF2": 10.8, "RPBE": null, "ωB97M-V on a cluster": 3.8}, "spread_in_decades": 7.0}, {"celsius": 250, "log10_per_second": {"r²SCAN+rVV10": 9.6, "HSE06-D3(BJ)": null, "rev-vdW-DF2": null, "RPBE": null, "ωB97M-V on a cluster": null}}]}, {"of": "Backwards from the path's end over the saddle. The molecule can desorb instead, so this doesn't rank gases by how readily they react.", "rates": [{"celsius": 25, "log10_per_second": {"r²SCAN+rVV10": 7.3, "HSE06-D3(BJ)": 4.3, "rev-vdW-DF2": 7.1, "RPBE": null, "ωB97M-V on a cluster": 1.3}, "spread_in_decades": 6.0}, {"celsius": 250, "log10_per_second": {"r²SCAN+rVV10": 9.4, "HSE06-D3(BJ)": 7.7, "rev-vdW-DF2": 9.3, "RPBE": null, "ωB97M-V on a cluster": 6.0}, "spread_in_decades": 3.4}, {"celsius": 600, "log10_per_second": {"r²SCAN+rVV10": 10.6, "HSE06-D3(BJ)": 9.6, "rev-vdW-DF2": 10.5, "RPBE": null, "ωB97M-V on a cluster": null}}]}]}, "notes": ["Where two minima follow each other on the path, the saddle between them wasn't located. They can differ in conformation or in bonding.", "A separate search over sites and conformers found no product of this equation alone that lies more than 0.05 eV below this path's.", "In the potential, 10 of the 10 paths that were found reached the product with no saddle."], "states": {"about": "All of these are r²SCAN+rVV10's, unless a key names another method. An atom's number is its place in the cell, and a bonded neighbour is any atom within about 1.3 times the sum of the covalent radii, which at a saddle can be a mere contact. Energies count from the surface before the step, with any arriving gas far away. An imaginary wavenumber is from DFT's curvature along a direction that the optimiser's model gave, so its size is roughly a lower limit. Stiff vibrations are the harmonic ones above 1300 cm⁻¹, of the atoms around the reacting bonds alone. An atom's moment is that within its Voronoi cell. A slab's gap and edges are those of the whole thin slab at its k-points, surface states and underside included, so they aren't the material's own. Those points omit Γ, so they can overstate even the slab's gap, and serve only to compare states. Where a molecule has no bound empty level, its LUMO is a state of its box. The dipole is the whole cell's, and is positive where its positive end is on top. Bader's charges are left out where their basins were doubtful, and on a slab with covalent bonds between like atoms, where their signs can mislead. Hirshfeld's are on another scale, and are usually several times smaller. ", "in_order": [{"state": "the surface before the step", "is": "a minimum", "lengths_Å": {"Ge49–H73": 1.54}, "stiff_vibrations_per_cm": [2051, 2076], "bonded_neighbours_Å": {"Ge49": "H73 1.54, Ge41 2.45, Ge42 2.45, Ge52 2.50", "H73": "Ge49 1.54"}, "hirshfeld_charges_e": {"Ge49": 0.06, "H73": -0.06}, "gap_eV": {"r²SCAN+rVV10": 1.39, "HSE06-D3(BJ)": 1.74}, "band_edges_from_the_vacuum_eV": {"r²SCAN+rVV10": {"highest_filled": -4.92, "lowest_empty": -3.54}, "HSE06-D3(BJ)": {"highest_filled": -5.11, "lowest_empty": -3.36}}, "dipole_e_Å": -0.02}, {"state": "the arriving gas", "is": "a molecule of NF₂", "bonded_neighbours_Å": {"N81": "F82 1.36, F83 1.36"}, "hirshfeld_charges_e": {"N81": 0.12}, "moments_muB": {"molecule": 1.0, "N81": 0.79}, "homo_lumo_gap_eV": {"r²SCAN+rVV10": 3.42, "HSE06-D3(BJ)": 5.02}}, {"state": "the path's start", "is": "a minimum", "energy_eV": -0.13, "lengths_Å": {"N81–H73": 2.8, "Ge49–H73": 1.54}}, {"state": "intermediate 1", "is": "a minimum", "energy_eV": -0.16, "lengths_Å": {"N81–H73": 2.79, "Ge49–H73": 1.54}, "stiff_vibrations_per_cm": [2045, 2076], "bonded_neighbours_Å": {"Ge49": "H73 1.54, Ge42 2.45, Ge41 2.45, Ge52 2.50", "H73": "Ge49 1.54", "N81": "F83 1.35, F82 1.37"}, "hirshfeld_charges_e": {"Ge49": 0.05, "H73": -0.07, "N81": 0.14}, "moments_muB": {"cell": 1.0, "N81": 0.79}, "gap_eV": {"r²SCAN+rVV10": 0.78, "HSE06-D3(BJ)": 1.39}, "dipole_e_Å": 0.0}, {"state": "the saddle", "is": "a saddle", "energy_eV": 0.11, "lengths_Å": {"N81–H73": 1.48, "Ge49–H73": 1.67}, "angles_deg": {"Ge49–H73–N81": 161}, "imaginary_wavenumber_per_cm": 971, "stiff_vibrations_per_cm": [2080], "bonded_neighbours_Å": {"Ge49": "H73 1.67, Ge41 2.44, Ge42 2.44, Ge52 2.50", "H73": "Ge49 1.67", "N81": "F83 1.38, F82 1.39"}, "hirshfeld_charges_e": {"Ge49": 0.04, "H73": -0.03, "N81": 0.1}, "moments_muB": {"cell": 1.0, "N81": 0.49, "Ge49": 0.14}, "gap_eV": {"r²SCAN+rVV10": 0.66, "HSE06-D3(BJ)": 1.07}, "dipole_e_Å": -0.16}, {"state": "the path's end", "is": "a minimum", "energy_eV": -0.36, "lengths_Å": {"N81–H73": 1.05, "Ge49–H73": 2.53}, "stiff_vibrations_per_cm": [1343, 1456, 2079, 3007], "bonded_neighbours_Å": {"Ge49": "Ge41 2.45, Ge42 2.46, Ge52 2.51", "H73": "N81 1.05", "N81": "H73 1.05, F83 1.40, F82 1.42"}, "hirshfeld_charges_e": {"Ge49": 0.01, "H73": 0.07, "N81": 0.06}, "moments_muB": {"cell": 1.0, "Ge49": 0.45, "H73": 0.11}, "gap_eV": {"r²SCAN+rVV10": 0.61, "HSE06-D3(BJ)": 0.94}, "dipole_e_Å": -0.18}, {"state": "the surface after the step", "is": "a minimum", "stiff_vibrations_per_cm": [2075], "bonded_neighbours_Å": {"Ge49": "Ge41 2.46, Ge42 2.46, Ge52 2.52"}, "hirshfeld_charges_e": {"Ge49": 0.01}, "moments_muB": {"cell": 1.0, "Ge49": 0.58}, "gap_eV": {"r²SCAN+rVV10": 0.76, "HSE06-D3(BJ)": 1.1}, "band_edges_from_the_vacuum_eV": {"r²SCAN+rVV10": {"highest_filled": -4.94, "lowest_empty": -4.18}, "HSE06-D3(BJ)": {"highest_filled": -5.12, "lowest_empty": -4.01}}, "dipole_e_Å": -0.04}, {"state": "the leaving gas", "is": "a molecule of NHF₂", "lengths_Å": {"N81–H73": 1.03}, "stiff_vibrations_per_cm": [1340, 1451, 3303], "bonded_neighbours_Å": {"H73": "N81 1.03", "N81": "H73 1.03, F83 1.40, F82 1.40"}, "hirshfeld_charges_e": {"H73": 0.13, "N81": 0.05}, "homo_lumo_gap_eV": {"r²SCAN+rVV10": 6.84, "HSE06-D3(BJ)": 8.14}}]}, "structures": {"about": "Positions in Å of the reacting groups and the atoms that hold them, with the vacuum along +z. The minima and saddles are r²SCAN+rVV10's. The slab is periodic in its plane, so two bonded atoms may be printed a cell apart.", "the path's start": "Ge41 4.32 4.16 14.01; Ge42 7.15 7.00 14.02; Ge49 6.18 5.13 15.28; Ge52 7.95 3.36 15.28; H73 5.78 5.51 16.72; N81 7.59 5.42 18.86; F82 7.14 6.68 19.07; F83 8.68 5.61 18.06", "the saddle": "Ge41 4.31 4.16 14.01; Ge42 7.15 7.00 14.01; Ge49 6.19 5.12 15.25; Ge52 7.96 3.35 15.28; H73 5.78 5.69 16.77; N81 5.61 6.58 17.93; F82 5.50 7.79 17.26; F83 6.91 6.61 18.39", "the path's end": "Ge41 4.32 4.17 14.01; Ge42 7.15 7.00 14.03; Ge49 6.19 5.12 15.28; Ge52 7.97 3.34 15.28; H73 5.41 6.69 17.09; N81 5.35 7.55 17.69; F82 5.61 8.52 16.69; F83 6.58 7.45 18.35"}, "run_times": ["search for the step's paths with the learned potential PET-MAD and D3(BJ) (83 atoms): 620 s on 16 vCPUs (AMD EPYC).", "starts for a second search with the learned potential PET-MAD and D3(BJ) (83 atoms): 155 s on 8 vCPUs (Intel Xeon).", "searches for saddles and their ends with a learned potential, and not DFT (83 atoms): 25 s on one shared H100.", "single points on a second search's paths with the learned potential PET-MAD and D3(BJ) (83 atoms): 71 s on 4 vCPUs (AMD EPYC).", "search for the lowest product with the learned potential PET-MAD and D3(BJ) (83 atoms): 69 s on 16 vCPUs (Intel Xeon).", "first guesses at the step's saddles with the learned potential PET-MAD and D3(BJ) (83 atoms): 189 s on 16 vCPUs (AMD EPYC).", "relaxations with a learned potential, and not DFT (79 atoms): 5 s on one shared H100.", "checks of the proposed structures with the learned potential PET-MAD and D3(BJ) (83 atoms): 29 s on 8 vCPUs (AMD EPYC).", "single points of a molecule or a capped cluster in HSE06-D3(BJ), ωB97M-V, r²SCAN+rVV10, in a triple-zeta basis, in PySCF, 7 runs (3 to 17 atoms): 32 to 534 s each on 8 vCPUs (AMD EPYC, Intel Xeon)."]}